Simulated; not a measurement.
{"formula": "Ta4Ru5Ge", "space_group": "P4/mmm", "property": "relaxed structure and formation energy", "method": {"name": "r²SCAN", "program": "dft", "known_error": "On alloys and other crystals with few anions or none in our tests, it missed measured formation enthalpies by 0.05 eV per atom and volumes by 1.5% on average. Its competing phases and elements may have used any of our builds. Put on one zero, their energies agreed within 0.13 meV per atom in nine of ten, but about one magnetic run in fifty ended in another state."}, "notes": ["A learned potential took the relaxation's first steps, and DFT finished it. No distortion of lower symmetry was looked for, except any that an order of spins or orbitals brings, so the crystal may be unstable against one.", "The values with spin–orbit coupling rest on a further run, with no atom moved. All the others leave it out.", "The hull is built from a list of measured and predicted phases of these elements, in the same method. Most of those were relaxed by a learned potential and then loosely by DFT, which in a few left the potential's cell as it was.", "In our tests the cohesive energies of 22 transition metals missed by 0.4 eV per atom on average, and a compound carries its elements' errors in proportion.", "The states at the Fermi level are averaged over about 0.1 eV.", "A label such as Ta1 counts that element's sites, in the structure's order.", "The formation energy is relative to bcc Ta, hcp Ru and diamond Ge.", "Our list of phases has no other structure of this formula, so none was compared."], "structure": {"cell": {"a": 3.042, "c": 16.524}, "sites": [["Ta", "2g", 0, 0, 0.1037], ["Ta", "2g", 0, 0, 0.3076], ["Ru", "1c", 0.5, 0.5, 0], ["Ru", "2h", 0.5, 0.5, 0.2106], ["Ru", "2h", 0.5, 0.5, 0.4106], ["Ge", "1b", 0, 0, 0.5]], "relaxed_in": "r²SCAN", "before_relaxation": {"source": "a calculated one from the Alexandria database", "space_group": "P4/mmm", "cell": {"a": 3.207, "c": 15.291}, "sites": [["Ta", "2g", 0, 0, 0.1026], ["Ta", "2g", 0, 0, 0.3049], ["Ru", "1c", 0.5, 0.5, 0], ["Ru", "2h", 0.5, 0.5, 0.202], ["Ru", "2h", 0.5, 0.5, 0.4044], ["Ge", "1b", 0, 0, 0.5]]}}, "values": {"formation_energy_eV_per_atom": -0.344, "energy_above_hull_meV_per_atom": 93, "cohesive_energy_eV_per_atom": 7.06, "band_gap_eV": 0.0, "states_at_fermi_level_per_eV_per_atom": 0.71, "unenhanced_sommerfeld_coefficient_mJ_per_K2_per_mol_of_atoms": 1.67, "density_g_per_cm3": 14.13, "volume_Å3_per_atom": 15.29, "magnetic_order": "none", "formation_energy_with_spin_orbit_eV_per_atom": -0.351, "band_gap_with_spin_orbit_eV": 0.0, "states_at_fermi_level_with_spin_orbit_per_eV_per_atom": 0.71, "dimensions_of_bonding": 3, "is_polar": false, "nearest_neighbours_Å": {"Ru–Ge": 2.61, "Ta–Ru": 2.68}, "neighbours": {"Ta1": "8 Ru (4 at 2.75 and 4 at 2.78 Å) and 6 Ta (4 at 3.04, 1 at 3.37 and 1 at 3.43 Å)", "Ta2": "8 Ru (4 at 2.68 and 4 at 2.74 Å), 5 Ta (4 at 3.04 and 1 at 3.37 Å) and 1 Ge at 3.18 Å", "Ru1": "8 Ta at 2.75 Å and 4 Ru at 3.04 Å", "Ru2": "8 Ta (4 at 2.68 and 4 at 2.78 Å) and 4 Ru at 3.04 Å", "Ru3": "4 Ge at 2.61 Å, 4 Ta at 2.74 Å and 5 Ru (1 at 2.96 and 4 at 3.04 Å)", "Ge": "8 Ru at 2.61 Å, 4 Ge at 3.04 Å and 2 Ta at 3.18 Å"}, "lowest_mixture_of_other_formulas": [{"formula": "TaRu", "space_group": "P2/m", "share_of_atoms": 0.45, "formation_energy_eV_per_atom": -0.429, "structure_is_from": "our own calculations"}, {"formula": "Ta2Ru3Ge2", "space_group": "R3m", "share_of_atoms": 0.35, "formation_energy_eV_per_atom": -0.469, "structure_is_from": "OQMD"}, {"formula": "Ta3Ru5", "space_group": "Pbam", "share_of_atoms": 0.2, "formation_energy_eV_per_atom": -0.401, "structure_is_by_analogy": true}], "energy_above_that_mixture_meV_per_atom": 93}, "notes_on_the_results": {"notes": ["No lower state came from starting with parallel or opposed spins."]}, "run_times": {"relaxation_and_ground_state": ["The learned potential PET-MAD, first guess at the structure, which DFT may not use (10 atoms): 16 s on 4 vCPUs (AMD EPYC).", "r²SCAN single point, 7 runs (10 atoms): from 6 s (256 k-points, light settings) to 27 s (256 k-points, spin-polarised, light settings) on 4 vCPUs, summing to 2.2 min.", "r²SCAN single point, 4 runs (20 atoms, 128 k-points, spin-polarised, light settings): 8 to 25 s each on 16 vCPUs, summing to 60 s.", "r²SCAN relaxation, 3 runs (10 atoms, 288 k-points): from 6 s (2 steps) to 41 s (spin-polarised, 9 steps) on 16 vCPUs, summing to 61 s.", "r²SCAN single point with band energies (10 atoms, 324 k-points, bands at 162 k-points): 9 s on 16 vCPUs (AMD EPYC).", "r²SCAN single point with density of states (10 atoms, 162 k-points, 1,296-point k-mesh for the density of states): 13 s on 4 vCPUs (AMD EPYC).", "r²SCAN+SOC single point with density of states (10 atoms, 162 k-points, 1,296-point k-mesh for the density of states): 18 s on 16 vCPUs (AMD EPYC).", "Together these used 50 vCPU-minutes."]}}